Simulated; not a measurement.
{"formula": "Rb2K2OsO4", "space_group": "C2/m", "property": "Mössbauer parameters", "of": {"nucleus": "189Os"}, "method": {"name": "r²SCAN", "program": "dft", "known_error": "These runs use the DFT code's usual PAW data, as the ground state did."}, "notes": ["The parameters are for atoms at rest. Velocities are for the γ ray of 36.2 keV. The coupling is eQVzz, for the ground level's tabulated quadrupole moment Q of +860 mb (Stone, IAEA, INDC(NDS)-0833, 2021).", "The hyperfine field rests on the calculated magnetic order, leaves out its orbital and dipolar parts, which can be as large, and isn't given as a value. It has hardly been tested at this nucleus, and may be several times off.", "The isomer shift is against a source of ¹⁸⁹Ir, from the density at the nucleus by a straight line that is fitted to the measured shifts of 5 sites. So few sites, none of them in an alloy, make the known error itself unsure, and three of them are complex ions, which we calculated in salts of our own choice. We haven't compared this nucleus's calculated couplings with measured ones.", "Spin–orbit coupling is left out, which can move the gradients at and beside Os. In our tests it moved some heavy elements' by next to nothing, and Bi's in Bi₂Se₃ by over half.", "The gradients are those of the magnetic state, whose order, uneven filling of the orbitals or slight distortion can give a site a gradient or an asymmetry that the structure's symmetry forbids.", "The gradient at Os depends on how its open d shell is filled, which spin–orbit coupling, left out here, can change. In our tests on four salts of Fe with nearly degenerate d orbitals, the splittings were mostly 1.6 to 3 times too large.", "The remaining notes are on the crystal's structure and ground state.", "The magnetic orders were compared without spin–orbit coupling, which is strong on Os, and can change which is lowest.", "r²SCAN can choose the wrong magnetic order, or give one to a crystal that really has none."], "caution": "The crystal's structure or ground state is in some doubt; see the notes after the results.", "structure": {"cell": {"a": 9.745, "b": 6.405, "c": 6.089, "beta": 108.2}, "sites": [["Rb", "4i", 0.3824, 0, 0.1604], ["K", "4i", 0.1952, 0, 0.5885], ["Os", "2a", 0, 0, 0], ["O", "8j", 0.1107, 0.2087, 0.1982]], "relaxed_in": "r²SCAN", "starting_structure": "a calculated one, made by putting other elements into a structure from the Materials Project or the Crystallography Open Database and relaxing it with the learned potential PET-OMat"}, "values": {"sites": {"Os": {"isomer_shift_mm_per_s": -2.04, "quadrupole_coupling_mm_per_s": 22.07, "Vzz_1e21_V_per_m2": 31.0, "asymmetry": 0.05, "Vzz_axis": "at 89° to its shortest bond (to O)", "contact_hyperfine_field_T": null}}}, "ground_state": {"method": "r²SCAN", "program": "dft", "energy_above_hull_meV_per_atom": 3, "magnetic_order": "antiferromagnetic", "kind_of_order_is_decided_in_this_method": false}, "notes_on_the_results": {"notes": ["At Os the calculation gives a contact hyperfine field of size 21.4 T.", "By Löwdin's projections in the DFT code, Os's d orbitals hold 6.07 electrons, and dxy + dx²−y² − (dxz + dyz)/2 − dz² is −1.19, with z along the axis of Vzz. These counts move charge from anions to cations, so they compare only between sites with like neighbours, and to about 0.03 electron. A positive imbalance makes Vzz more positive, but uneven p orbitals, which aren't counted, often outweigh it.", "The remaining notes are on the crystal's structure and ground state.", "The magnetic order is undecided, since the lowest states are too close to rank with confidence.", "The gap depends on the order: in r²SCAN and on the same k-points, another state, with a net moment of 2.0 μB per formula unit, has a gap that is 0.14 eV narrower.", "Without a U, the gap in r²SCAN of a compound with moments on an open d shell can be several times too narrow."]}, "run_times": {"this_property": ["r²SCAN single point with electric field gradients (18 atoms, 96 k-points, spin-polarised): 35 s on 16 vCPUs (Intel Xeon).", "r²SCAN single point (18 atoms, 96 k-points, spin-polarised): 63 s on 16 vCPUs (Intel Xeon).", "Together these used 26 vCPU-minutes."]}}